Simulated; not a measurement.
{"defect": "interstitial O", "place": "3.2 Å inside the electrode from interface 1", "stack": "amorphous HfO₂ between TaN(001) electrodes with 4.8 more O per nm²", "series": ["Interstitial O, in a stack of amorphous HfO₂ between TaN(001) electrodes with 4.8 more O per nm², by its depth", "Interstitial O inside the electrode, for amorphous HfO₂ between electrodes, by the electrode"], "model": "The clean cell has 313 atoms and an area of 126 Å², with sides of 11.2 and 11.2 Å. It repeats the electrode and the oxide with no vacuum, so it's a shorted capacitor with two interfaces, whose outer planes of metal are 19.8 Å apart. The electrode is 5 atomic planes of stoichiometric rock-salt TaN(001). It has r²SCAN's lattice. The oxide has 6 O atoms beyond its formula for each interface. So thin a glass lies partly in layers along the electrodes. The learned potential PET-MAD melted the oxide and cooled it over 19 ps to its bulk's density, with springs that kept the electrode whole and the layers from mixing. r²SCAN took the lowest of 3 such stacks, tried 14 local disturbances on it (none of the last round lowered it by over 0.06 eV), and relaxed its atoms and period. It is one model, and a real interface has many structures. A barrier comes from a straight line through the oxide's inner potentials, extended towards the metal, though in a glass they can bend. ", "method": "Plane-wave PAW DFT, with waves that fade out about a cutoff of 510 eV and end at 561, a shifted 2×2×1 k-mesh and 0.2 eV of Gaussian smearing, extrapolated to none. The meta-GGA r²SCAN relaxed all the atoms. The screened hybrid HSE06, the meta-GGA LAK and the GGA PBEsol are single points on its structures. Each functional's last run had a search for lower electronic states, and a free spin unless a note says otherwise. A hybrid gives the oxide the widest gap of these, and is the least suited to the metal. The learned potential PET-MAD tried it in 14 voids of this region, and relaxed 30 more starts around the best. r²SCAN relaxed 5 of the resulting forms. Before r²SCAN's lowest form was chosen, another learned potential relaxed 64 distortions of the best so far, and r²SCAN relaxed 2 of the new forms that it gave. The lattice is the clean stack's. Every formation energy includes r²SCAN's step to a 4×4×1 mesh, which is +0.06 eV. The oxide's band edges are its bulk's in the same functional, lined up by the potential at its inner atoms. A glass's lie in the tails of its bands. The cell is neutral, so any charge on the defect comes from the electrodes, whose Fermi level sets it. Every value is for this cell's 8.0 × 10¹³ defects per cm², with no correction to a lone defect. Inside the oxide that density favours smaller charges, lowers a positive defect's levels and raises a negative one's. No value has vibrations or temperature.", "known_errors": "Against 10 measured barriers for electrons, in stacks with stoichiometric interfaces, HSE06 was 1.34 eV off on average (42% of their size), mostly too low. That failed our check, as it did no better between like cases than predicting no change. Against 8 measured barriers for electrons, in stacks with oxidised interfaces, HSE06 was 0.80 eV off on average (25% of their size), mostly too low. That failed our check, as it did no better between like cases than predicting no change. A defect's shift of the barrier had the measured sign in 9 of 9 cases in HSE06, as a median over sites, though 7 of those medians were under 0.1 eV. No formation energy or size of a shift was checked. Where this model's barriers differ from a real gate's, a defect inside the oxide can take another charge there, and its energy differs by about its charge times that. In r²SCAN, doubling the cell's area (at one k-point) lowered the formation energies of charged defects inside the oxide by 0.07 to 0.21 eV in HfO₂ (four cases, averaging 3.5% of their mean size) and by 0.4 to 0.5 eV in SiO₂ (three, 23%). It moved two in amorphous Al₂O₃ by −0.1 and +0.7 eV, the second of which had rebuilt the small cell's glass, and two at an interface by up to 0.06 eV. A harder search, from other random starts, agreed within 0.02 eV in 22 of 23 sampled cases, and lowered one O vacancy in a glass by 1.4 eV (23%). Both used only PET-MAD. Further starts from another learned potential lowered 5 of 50 cases by over 0.1 eV, by a median of 0.4 eV (19%) and up to 4.8, and the method says whether this case had those. No search annealed, so a lower form can still be missed, above all in a glass.", "notes": ["In r²SCAN the bonding also changed over 5 Å from the defect (Hf223–O302 and Hf292–O307), which is particular to this model, and the bands' shifts include that dipole. Atoms there moved by up to 0.7 Å, so in another cell the energy could differ by half an eV or more."], "conventions": "A formation energy exchanges atoms with O₂ molecules. Edges and peaks count from the Fermi level, and the near atoms' places from the defect, with z rising through the oxide from interface 1 to 2. The barrier runs from the Fermi level to the oxide's conduction edge. The bands' shift fades towards a far electrode because the two are shorted. The barrier's shift follows that of the bands back to the nearer interface, and a positive one raises the electrode's effective work function.", "electron_barrier_of_the_clean_interface_eV": {"HSE06": 1.71, "LAK": 1.32, "r²SCAN": 1.32, "PBEsol": 1.1}, "shift_of_that_barrier_eV": {"HSE06": 0.03, "LAK": 0.03, "r²SCAN": 0.03, "PBEsol": 0.02}, "agreement_of_the_functionals": {"formation_energy": "the same sign in all, with a spread of 0.95 eV, or 48% of its mean size", "shift_of_the_barrier": "within 0.02 eV of zero in some, with a spread of 0.01 eV"}, "relaxed_structure": {"r²SCAN": {"bonds_angstrom": {"O314": {"Ta93": 1.99, "Ta64": 2.02, "Ta77": 2.03, "Ta102": 2.07}}, "new_bonds_between_host_atoms_angstrom": {"N122–Hf189": 2.56, "Hf223–O302": 2.19, "Hf292–O307": 2.49}, "broken_bonds_angstrom": {"N59–Ta93": 2.92, "Ta64–N82": 3.2, "N70–Ta102": 3.15, "Ta77–N99": 3.2, "N121–Ta129": 2.94}, "largest_move_of_a_host_atom_angstrom": {"within 5 Å": 0.72, "beyond": 0.72}, "near_atoms_angstrom": {"O314": [0.0, 0.0, 0.0], "Ta93": [-0.88, -1.38, 1.13], "Ta64": [-1.3, 0.66, -1.4], "Ta77": [1.23, -0.93, -1.32], "Ta102": [0.87, 1.12, 1.51], "N70": [0.81, 1.34, -1.63], "N82": [-1.26, 0.8, 1.8], "N59": [-0.84, -1.4, -1.78], "N99": [1.17, -1.03, 1.88], "N92": [0.31, 3.1, 0.78], "Ta101": [3.09, -0.55, 0.96], "Ta94": [-3.22, 0.29, 0.89], "Ta104": [1.55, -2.9, 0.92], "Ta86": [-1.78, 2.77, 1.04], "Ta71": [-2.84, -1.76, -1.1], "N54": [-1.72, 2.86, -1.2], "Ta78": [-0.49, -3.37, -1.07]}}}, "other_minima_without_the_electronic_search": {"r²SCAN": [{"eV_higher": 0.12, "bonded_to": "four Ta"}, {"eV_higher": 0.92, "bonded_to": "four Ta"}, {"eV_higher": 1.48, "bonded_to": "four Ta"}, {"eV_higher": 1.58, "bonded_to": "four Ta"}, {"eV_higher": 2.06, "bonded_to": "four Ta"}]}, "electrons": {"HSE06": {"oxide_edges_nearest_the_defect_in_the_clean_stack_eV": {"valence": -3.84, "conduction": 1.71}, "bader_charges": {"O314": -1.3, "Ta93": 1.88, "Ta64": 2.1, "Ta77": 1.94, "Ta102": 1.94}, "their_changes_from_the_clean_stack": {"Ta93": 0.24, "Ta64": 0.37, "Ta77": 0.06, "Ta102": -0.32}, "spin_on_the_near_atoms_muB": 0.0, "shift_of_the_oxide's_bands_eV_by_distance_from_that_interface": {"4 Å": 0.04, "7 Å": 0.04, "10 Å": 0.03, "13 Å": 0.05, "16 Å": 0.04}}, "LAK": {"oxide_edges_nearest_the_defect_in_the_clean_stack_eV": {"valence": -3.26, "conduction": 1.32}, "bader_charges": {"O314": -1.3, "Ta93": 1.95, "Ta64": 2.16, "Ta77": 1.99, "Ta102": 1.99}, "their_changes_from_the_clean_stack": {"Ta93": 0.24, "Ta64": 0.38, "Ta77": 0.05, "Ta102": -0.33}, "spin_on_the_near_atoms_muB": 0.0, "shift_of_the_oxide's_bands_eV_by_distance_from_that_interface": {"4 Å": 0.04, "7 Å": 0.04, "10 Å": 0.03, "13 Å": 0.05, "16 Å": 0.04}}, "r²SCAN": {"oxide_edges_nearest_the_defect_in_the_clean_stack_eV": {"valence": -3.12, "conduction": 1.32}, "bader_charges": {"O314": -1.27, "Ta93": 1.85, "Ta64": 2.06, "Ta77": 1.91, "Ta102": 1.9}, "their_changes_from_the_clean_stack": {"Ta93": 0.22, "Ta64": 0.35, "Ta77": 0.06, "Ta102": -0.31}, "spin_on_the_near_atoms_muB": 0.0, "shift_of_the_oxide's_bands_eV_by_distance_from_that_interface": {"4 Å": 0.04, "7 Å": 0.03, "10 Å": 0.03, "13 Å": 0.04, "16 Å": 0.03}}, "PBEsol": {"oxide_edges_nearest_the_defect_in_the_clean_stack_eV": {"valence": -2.79, "conduction": 1.1}, "bader_charges": {"O314": -1.23, "Ta93": 1.76, "Ta64": 1.95, "Ta77": 1.81, "Ta102": 1.8}, "their_changes_from_the_clean_stack": {"Ta93": 0.2, "Ta64": 0.31, "Ta77": 0.06, "Ta102": -0.27}, "spin_on_the_near_atoms_muB": 0.0, "shift_of_the_oxide's_bands_eV_by_distance_from_that_interface": {"4 Å": 0.03, "7 Å": 0.03, "10 Å": 0.02, "13 Å": 0.03, "16 Å": 0.02}}}, "run_times": ["survey of an interstitial's places with the learned potential PET-MAD (314 atoms): 251 s on 16 vCPUs (AMD EPYC).", "search of the defect's forms with the learned potential PET-MAD (314 atoms): 618 s on 16 vCPUs (Intel Xeon).", "relaxation with r²SCAN, 9 runs (313 to 314 atoms): 172 to 1,991 s each on 32 vCPUs (AMD EPYC, Intel Xeon).", "single point with r²SCAN, 4 runs (313 to 314 atoms): 462 to 2,710 s each on 32 vCPUs (AMD EPYC).", "relaxations with a learned potential, and not DFT (314 atoms): 10 s on one shared H100.", "single point with HSE06, 2 runs (313 to 314 atoms): 318 to 370 s each on one H200.", "single point with LAK, 2 runs (313 to 314 atoms): 1,444 to 3,630 s each on 32 vCPUs (AMD EPYC).", "single point with PBEsol, 2 runs (313 to 314 atoms): 758 to 1,183 s each on 32 vCPUs (AMD EPYC)."]}